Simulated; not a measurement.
{"formula": "Ba7Pd(BO3)6", "space_group": "R-3", "property": "electric field gradients and quadrupole couplings", "method": {"name": "r²SCAN", "program": "dft", "known_error": "In our tests on 74 crystals, 83 quadrupole couplings of various elements lay typically 10% from the measured ones, and within 25% four times in five, though small ones can be far off."}, "notes": ["The gradients are for atoms at rest. Vzz is the tensor's principal value of largest size. A coupling is the size of eQVzz/h, for the isotope's tabulated quadrupole moment Q (Stone, IAEA, INDC(NDS)-0833, 2021). A site's number counts its element's sites in the structure's order.", "The remaining notes are on the crystal's structure and ground state.", "In our tests on compounds of Rh, Ir, Pd, Pt or Au with oxygen or a halogen, the gap in r²SCAN was typically 30 to 50% narrower than HSE06's, which may itself be too wide."], "caution": "Some of these results are doubtful; see the notes after them.", "values": {"sites": {"Ba1": {"Vzz_1e21_V_per_m2": -13.3, "asymmetry": 0.0, "isotope": "137Ba", "quadrupole_coupling_size_MHz": 75.8, "highest_NQR_line_MHz": 37.9}, "Ba2": {"Vzz_1e21_V_per_m2": -13.9, "asymmetry": 0.83, "isotope": "137Ba", "quadrupole_coupling_size_MHz": 79.5, "highest_NQR_line_MHz": 44.1}, "Pd": {"Vzz_1e21_V_per_m2": null}, "B": {"Vzz_1e21_V_per_m2": 2.55, "asymmetry": 0.36, "Vzz_axis": "at 89° to its shortest bond (to O)", "isotope": "11B", "quadrupole_coupling_size_MHz": 2.5, "highest_NQR_line_MHz": 1.28}, "O1": {"Vzz_1e21_V_per_m2": -5.15, "asymmetry": 0.7, "isotope": "17O", "quadrupole_coupling_size_MHz": 3.19, "highest_NQR_line_MHz": 0.887}, "O2": {"Vzz_1e21_V_per_m2": 11.5, "asymmetry": 0.45, "isotope": "17O", "quadrupole_coupling_size_MHz": 7.11, "highest_NQR_line_MHz": 2.06}, "O3": {"Vzz_1e21_V_per_m2": -6.21, "asymmetry": 0.65, "isotope": "17O", "quadrupole_coupling_size_MHz": 3.85, "highest_NQR_line_MHz": 1.08}}}, "structure": {"cell": {"a": 13.068, "c": 9.537}, "sites": [["Ba", "3a", 0, 0, 0], ["Ba", "18f", 0.0365, 0.4678, 0.2994], ["Pd", "3b", 0, 0, 0.5], ["B", "18f", 0.057, 0.1881, 0.2545], ["O", "18f", 0.0096, 0.254, 0.2056], ["O", "18f", 0.0278, 0.1485, 0.3949], ["O", "18f", 0.0345, 0.866, 0.179]], "relaxed_in": "r²SCAN", "starting_structure": "a guess, made by putting other elements into another crystal's structure, and relaxing or resizing it with learned potentials"}, "ground_state": {"method": "r²SCAN", "program": "dft", "energy_above_hull_meV_per_atom": 0, "magnetic_order": "none"}, "notes_on_the_results": {"notes": ["In 10²¹ V/m², Vzz comes out as +1.13 (asymmetry 0.00) at Pd. That isn't given as a value, since it's what is left of large parts that cancel, on which our codes have disagreed.", "By Löwdin's projections, B's p orbital along the axis of Vzz holds 0.56 electrons, and the two across it 0.65 each on average. These counts move charge from anions to cations, so they compare only between sites with like neighbours, and to about 0.03 electron. In our tests an imbalance of under 0.2 electron followed the gradient poorly.", "Where the asymmetry is near 1, Vzz's sign and axis say little."]}, "run_times": {"this_property": ["r²SCAN single point with electric field gradients (32 atoms, 100 k-points): 15 s on 16 vCPUs (AMD EPYC).", "r²SCAN single point (32 atoms, 100 k-points): 22 s on 16 vCPUs (AMD EPYC).", "Together these used 9.9 vCPU-minutes."]}}